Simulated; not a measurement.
{"formula": "C32H24N2O8Rh2", "space_group": "C2/m", "property": "spin–orbit splittings at the band edges", "method": {"name": "r²SCAN with spin–orbit coupling", "program": "dft", "known_error": "In our tests on 11 semiconductors with no atom heavier than tellurium, r²SCAN's split-off energies were typically 5% under the measured ones (in Carrier and Wei, arXiv:cond-mat/0403409), while its gaps are usually too narrow, and its spin splittings have had only one test against measurement (Sakano et al., arXiv:1205.3005)."}, "notes": ["The bands, and so the gap, were made self-consistent with spin–orbit coupling, with no atom moved.", "The crystal has an inversion, which with time reversal keeps every level twofold, so no band's spins are split.", "Coordinates of k are in the reciprocal axes of the conventional cell.", "The remaining notes are on the crystal's structure and ground state.", "In our tests on compounds of Rh, Ir, Pd, Pt or Au with oxygen or a halogen, the gap in r²SCAN+rVV10 was typically 30 to 50% narrower than HSE06's, which may itself be too wide."], "values": {"r²SCAN_gap_without_the_coupling_eV": 1.67, "r²SCAN_gap_with_the_coupling_eV": 1.61, "valence_top_at": "zone-boundary point k = (0, 0, 0.5)", "conduction_bottom_at": "zone-boundary point k = (1, 0, 0)", "valence_spin_splitting_meV": 0, "valence_spin_splitting_coefficient_α_eV_Å": 0, "conduction_spin_splitting_meV": 0, "conduction_spin_splitting_coefficient_α_eV_Å": 0}, "structure": {"cell": {"a": 16.871, "b": 9.508, "c": 11.968, "beta": 125.39}, "sites": [["N", "4g", 0, 0.1456, 0], ["H", "4i", 0.0581, 0, 0.2996], ["H", "4i", 0.3211, 0, 0.2232], ["H", "8j", 0.0321, 0.2257, 0.7679], ["H", "8j", 0.1197, 0.275, 0.4251], ["H", "8j", 0.1488, 0.133, 0.1434], ["H", "8j", 0.1607, 0.2741, 0.6597], ["H", "8j", 0.2104, 0.2248, 0.8835], ["Rh", "4g", 0, 0.374, 0], ["C", "4i", 0.0203, 0, 0.754], ["C", "4i", 0.2207, 0, 0.8867], ["C", "4i", 0.3254, 0, 0.9423], ["C", "4i", 0.3378, 0, 0.3256], ["C", "4i", 0.3849, 0, 0.5905], ["C", "4i", 0.4194, 0, 0.7362], ["C", "8j", 0.0825, 0.0727, 0.0795], ["C", "8j", 0.0705, 0.127, 0.7898], ["C", "8j", 0.1286, 0.373, 0.4771], ["C", "8j", 0.1518, 0.3732, 0.6089], ["C", "8j", 0.1704, 0.1269, 0.8561], ["O", "8j", 0.0654, 0.3813, 0.2059], ["O", "8j", 0.134, 0.3811, 0.0379]], "relaxed_in": "r²SCAN+rVV10", "starting_structure": "a measured one from the Crystallography Open Database"}, "ground_state": {"method": "r²SCAN+rVV10", "program": "dft", "energy_above_hull_meV_per_atom": 210, "magnetic_order": "none"}, "notes_on_the_results": {"notes": ["Without the coupling, the valence edge at the zone-boundary point k = (0, 0, 0.5) has three levels within 174 meV. With it, the second pair of levels there lies 162 meV lower than the first, and the third 231 meV lower. The closest fit to one threefold level has a split-off energy of 153 meV, with the reverse of the coupling's sign in p orbitals. That doesn't count as a value, since the fit misses one of the levels by 17 meV.", "Without the coupling, the conduction edge isn't a threefold level that lies clear of the other bands, so it gets no split-off energy.", "The remaining notes are on the crystal's structure and ground state.", "Its volume ends 6% smaller than in the measured structure from which it began. The calculation leaves out thermal and zero-point expansion."]}, "run_times": {"this_property": ["r²SCAN single point, 2 runs (68 atoms): 10 s (16 k-points) and 16 s (60 k-points) on 16 vCPUs (AMD EPYC).", "r²SCAN single point with band energies, 2 runs (68 atoms, 16 k-points): 18 s (bands at 20 k-points) and 25 s (bands at 52 k-points) on 16 vCPUs (AMD EPYC).", "r²SCAN+SOC single point with band energies (68 atoms, 16 k-points, with a search for the band edges over many further k-points): 44 s on 16 vCPUs (AMD EPYC).", "Together these used 30 vCPU-minutes."]}}